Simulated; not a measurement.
{"formula": "AgAlSiSe4", "space_group": "I-4", "property": "Pockels effect", "method": {"name": "r²SCAN perturbation theory for χ⁽²⁾, the Raman tensors and the Born charges, and r²SCAN+rVV10 finite displacements for the vibrations at Γ, in a clamped cell at 0 K and at low optical frequency", "program": "The DFT code, with our own scripts for combining those by Veithen, Gonze and Ghosez's formula", "known_error": "In our tests on ten bulk crystals with gaps over 1.5 eV in r²SCAN, a main entry was typically 16% from the measured one and 0.6 to 1.3 times it, but three or four times off against films of AlN and GaN, and other entries were rougher."}, "notes": ["r is in Voigt's notation, with x, y and z along a, b and c. Symmetry gives the entries that aren't listed, and all change sign in the inverted crystal.", "Each largest value is over all polarisations of the light and directions of the field. The field's sense, which isn't given, is the one that makes r positive, and its parts' signs follow that.", "A field E changes the refractive index n by −n³rE/2.", "The remaining notes are on the crystal's structure and ground state.", "r²SCAN+rVV10 puts Cu's and Ag's filled d levels too high, so such a compound's gap is typically 0.6 to 1.1 eV too narrow, and can close."], "values": {"largest_r_pm_per_V": 3.22, "largest_n3r_pm_per_V": 51.4, "largest_n3r_over_the_permittivity_along_the_field_pm_per_V": 6.02, "of_the_largest_r": {"light_polarised": "at θ = 51° from z and φ = −42° from x", "field": "at θ = 64° from z and φ = −43° from x", "electrons_part_pm_per_V": 2.22, "ions_part_pm_per_V": 1.0, "clamped_permittivity_along_the_field": 8.52, "vibrations_that_give_most": [{"frequency_cm-1": 51, "part_pm_per_V": 0.6, "kinetic_energy": "51% on Se and 44% on Ag"}, {"frequency_cm-1": 153, "part_pm_per_V": 0.15, "kinetic_energy": "69% on Se and 25% on Ag"}]}, "r_pm_per_V": {"r41": -2.94, "r63": -2.37, "r51": 0.25, "r13": 0.22}, "electrons_parts_pm_per_V": {"r41": -1.95, "r63": -1.88, "r51": 0.17, "r13": 0.17}, "ions_parts_pm_per_V": {"r41": -0.99, "r63": -0.49, "r51": 0.07, "r13": 0.05}, "refractive_indices_for_light_polarised": {"across c": 2.536, "along c": 2.49}}, "structure": {"cell": {"a": 5.766, "c": 10.184}, "sites": [["Ag", "2a", 0, 0, 0], ["Al", "2c", 0, 0.5, 0.25], ["Si", "2b", 0, 0, 0.5], ["Se", "8g", 0.2166, 0.2304, 0.6354]], "relaxed_in": "r²SCAN+rVV10", "starting_structure": "a guess, made by putting other elements into a structure that a learned potential had relaxed, and scaling its cell"}, "ground_state": {"method": "r²SCAN+rVV10", "program": "dft", "energy_above_hull_meV_per_atom": 0, "magnetic_order": "none"}, "notes_on_the_results": {"notes": ["The electrons' response keeps r²SCAN's own gap, which is about 2.5 eV on its k-mesh, though a mesh can miss the band edges. The cell is clamped, as above its acoustic resonances, so the part that a piezoelectric strain adds is left out.", "The product n³r is largest for about the same light and field as r.", "The ratio of n³r to the clamped permittivity along the field is largest for about the same light and field as r."]}, "run_times": {"this_property": ["r²SCAN DFPT Raman tensors and χ⁽²⁾ with their ground state (7 atoms, 4×4×4 k-mesh, 7×7×7 k-mesh for the density and further k-points of its own for the field's response): 2.2 min on 16 vCPUs (AMD EPYC).", "r²SCAN+rVV10 finite-difference Γ-point phonons with their ground state (7 atoms, 5×5×5 k-mesh): 48 s on 16 vCPUs (AMD EPYC).", "r²SCAN DFPT permittivity and Born charges with their ground state (7 atoms, 5×5×5 k-mesh, further k-points of its own for the field's response): 17 s on 16 vCPUs (AMD EPYC).", "Together these used 53 vCPU-minutes."]}}